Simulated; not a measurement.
{"material": "amorphous Ti₀.₆Hf₀.₄O₂ on GaSb", "family": "amorphous insulators on silicon, germanium and other cubic channels", "design": {"channel": "GaSb", "host": "Ti", "guest": "Hf", "share": 0.4, "nitrogen": 0}, "what": "one periodic stack of amorphous Ti₀.₆Hf₀.₄O₂ and GaSb(001), with two interfaces", "formula": "Ga48Hf20Ti30O112Sb40", "method": "A stack is periodic, with two abrupt interfaces on GaSb(001), and has no native oxide, interlayer, hydrogen or fixed charge. Both of the channel's faces end in Ga. The insulator has just enough extra anions to take the electrons of the faces' cut bonds. The insulator was melted and quenched between the faces by the learned potential PET-MAD, with every mass set to 25 u, under restraints that keep the channel whole, its back bonds free of anions, the anions apart and the film unpolarised. Then r²SCAN relaxed it for up to about eight steps at one k-point, with the channel's inner planes held, and lined up the two sides by the potentials at their atoms. The insulator's edges are medians over 6 cells of the glass alone, which PET-MAD quenched and r²SCAN relaxed. They are from PBE0 with 1/ε∞ of exact exchange, in one snapshot of PET-MAD's zero-point and 300 K vibrations. The channel's edges are HSE06's at r²SCAN's lattice, with the valence edge raised as spin–orbit coupling raises r²SCAN's. The code is our DFT code, but for the channel's lattice and spin–orbit shift and the glass's ε∞, which are VASP's.", "check_against_measurements": {"summary": "This method failed its check, against internal photoemission from one group on 12 channels and photoemission from seven groups on silicon. Between channels, a change in the insulator's conduction edge over the channel's valence edge was 0.68 eV off (root mean square), where 0.5 was allowed and predicting no change gives 0.70. A change of insulator was 0.69 eV off for electrons, against 0.64, and 0.87 for holes, against 0.92. Without silica, both were about twice as far off as predicting no change. Against internal photoemission, the conduction edges of insulators other than silica lay 0.5 eV too low on silicon, on average, and 0.5 eV too high on germanium. Barriers for holes were 0.7 eV too high on average, and Al₂O₃'s and HfO₂'s on silicon 0.9 to 2.3 eV too high. Nine of the alloy channels weren't compared, SiGe among them. The channel's gap, which the barrier for electrons subtracts, is unchecked, as are the density, the permittivity and the bonds.", "properties": {}}, "caveats": ["The potential feels no long-range field, and it sets where the ions near the interface end up, and so the interface's dipole. Melting eight pairs again in r²SCAN moved their mean barriers by up to 0.7 eV, and the standard errors leave that out.", "A stack has a gap if r²SCAN gives it over 0.3 eV at its one k-point. The others are averaged in, and the mean is unsound if they are the majority.", "By our own rule, a cell is partly crystallised if its cations' strongest Bragg peak is over half a perfect crystal's. Glassy ones have 0.15 to 0.4 of it, and some lie between.", "The hybrid's gaps of these glasses can miss those of real films by about 2 eV either way. Silica's is 9.9 eV against a measured 8.9 (Afanas'ev and Stesmans, 2000)."], "this_stack": {"electron_barrier_ev": 0.857, "hole_barrier_ev": 3.542, "r2scan_gap_at_one_k_point_ev": 0.88}, "mean_of_all_stacks": {"electron_barrier_ev": 0.994, "hole_barrier_ev": 3.404, "percent_with_a_gap": 100.0}, "partly_crystallised": false, "strongest_bragg_peak_of_the_cations": 0.208, "mean_atom_of_the_channel_faces": {"bonds_to_insulator_anions": 2.062, "bonds_to_insulator_cations": 0.0, "bonds_along_the_face": 0.0, "share_with_under_four_bonds": 0.0}, "largest_force_left_ev_angstrom": 0.235, "quench_ps": 13.8, "structure_from_learned_potential": {"lattice_angstrom": [[12.272, 0.0, 0.0], [0.0, 12.272, 0.0], [0.0, 0.0, 32.228]], "sites_fractional": [["Ga", 0.9821, 0.9899, 0.4721], ["Ga", 0.2466, 0.2905, 0.4747], ["Ga", 0.0145, 0.5211, 0.4664], ["Ga", 0.228, 0.7187, 0.4779], ["Ga", 0.5285, 0.0651, 0.4869], ["Ga", 0.7191, 0.2624, 0.4816], ["Ga", 0.4519, 0.4629, 0.4748], ["Ga", 0.7775, 0.8117, 0.4818], ["Sb", 0.1246, 0.387, 0.4201], ["Sb", 0.3707, 0.1375, 0.4344], ["Sb", 0.1263, 0.8717, 0.4305], ["Sb", 0.3731, 0.6246, 0.4291], ["Sb", 0.6138, 0.3801, 0.4267], ["Sb", 0.869, 0.1427, 0.4329], ["Sb", 0.622, 0.9009, 0.4361], ["Sb", 0.8668, 0.6463, 0.431], ["Ga", 0.9973, 0.25, 0.3806], ["Ga", 0.255, 0.0028, 0.3841], ["Ga", 0.0, 0.7516, 0.381], ["Ga", 0.2569, 0.5076, 0.3777], ["Ga", 0.4966, 0.2467, 0.3811], ["Ga", 0.7518, 0.0077, 0.3835], ["Ga", 0.5049, 0.7578, 0.3848], ["Ga", 0.7515, 0.506, 0.3828], ["Sb", 0.125, 0.125, 0.3332], ["Sb", 0.375, 0.375, 0.3332], ["Sb", 0.125, 0.625, 0.3332], ["Sb", 0.375, 0.875, 0.3332], ["Sb", 0.625, 0.125, 0.3332], ["Sb", 0.875, 0.375, 0.3332], ["Sb", 0.625, 0.625, 0.3332], ["Sb", 0.875, 0.875, 0.3332], ["Ga", 0.0, 0.0, 0.2856], ["Ga", 0.25, 0.25, 0.2856], ["Ga", 0.0, 0.5, 0.2856], ["Ga", 0.25, 0.75, 0.2856], ["Ga", 0.5, 0.0, 0.2856], ["Ga", 0.75, 0.25, 0.2856], ["Ga", 0.5, 0.5, 0.2856], ["Ga", 0.75, 0.75, 0.2856], ["Sb", 0.125, 0.375, 0.238], ["Sb", 0.375, 0.125, 0.238], ["Sb", 0.125, 0.875, 0.238], ["Sb", 0.375, 0.625, 0.238], ["Sb", 0.625, 0.375, 0.238], ["Sb", 0.875, 0.125, 0.238], ["Sb", 0.625, 0.875, 0.238], ["Sb", 0.875, 0.625, 0.238], ["Ga", 0.0, 0.25, 0.1904], ["Ga", 0.25, 0.0, 0.1904], ["Ga", 0.0, 0.75, 0.1904], ["Ga", 0.25, 0.5, 0.1904], ["Ga", 0.5, 0.25, 0.1904], ["Ga", 0.75, 0.0, 0.1904], ["Ga", 0.5, 0.75, 0.1904], ["Ga", 0.75, 0.5, 0.1904], ["Sb", 0.125, 0.125, 0.1428], ["Sb", 0.375, 0.375, 0.1428], ["Sb", 0.125, 0.625, 0.1428], ["Sb", 0.375, 0.875, 0.1428], ["Sb", 0.625, 0.125, 0.1428], ["Sb", 0.875, 0.375, 0.1428], ["Sb", 0.625, 0.625, 0.1428], ["Sb", 0.875, 0.875, 0.1428], ["Ga", 0.0009, 0.9971, 0.0953], ["Ga", 0.2508, 0.2548, 0.0929], ["Ga", 0.9973, 0.4976, 0.0912], ["Ga", 0.2518, 0.7506, 0.0963], ["Ga", 0.502, 0.995, 0.0932], ["Ga", 0.7589, 0.2422, 0.0959], ["Ga", 0.4975, 0.4972, 0.0951], ["Ga", 0.7533, 0.7474, 0.0931], ["Sb", 0.1338, 0.3833, 0.0431], ["Sb", 0.3848, 0.1297, 0.0455], ["Sb", 0.124, 0.8716, 0.0485], ["Sb", 0.3856, 0.638, 0.0519], ["Sb", 0.6295, 0.3623, 0.0502], ["Sb", 0.8886, 0.1278, 0.046], ["Sb", 0.6278, 0.8677, 0.0441], ["Sb", 0.8703, 0.6228, 0.0408], ["Ga", 0.0334, 0.2351, 0.9968], ["Ga", 0.2305, 0.024, 0.0063], ["Ga", 0.0285, 0.7281, 0.9961], ["Ga", 0.2386, 0.5534, 0.0017], ["Ga", 0.5419, 0.2199, 0.9966], ["Ga", 0.7455, 0.0155, 0.0026], ["Ga", 0.5396, 0.7157, 0.9915], ["Ga", 0.7158, 0.5043, 0.9988], ["O", 0.9202, 0.9416, 0.706], ["O", 0.1269, 0.6008, 0.8032], ["O", 0.0357, 0.0384, 0.5238], ["O", 0.3031, 0.5839, 0.5986], ["Hf", 0.6817, 0.2011, 0.7447], ["Hf", 0.5037, 0.7412, 0.74], ["O", 0.5614, 0.5508, 0.9908], ["O", 0.5116, 0.537, 0.907], ["Hf", 0.1553, 0.0796, 0.9178], ["O", 0.7414, 0.3544, 0.5294], ["O", 0.8985, 0.6612, 0.6319], ["O", 0.4406, 0.5839, 0.7507], ["O", 0.5127, 0.9366, 0.9299], ["O", 0.1509, 0.4304, 0.7493], ["O", 0.4699, 0.2656, 0.8448], ["O", 0.8641, 0.8348, 0.5871], ["O", 0.046, 0.1328, 0.7105], ["O", 0.1184, 0.7502, 0.5737], ["O", 0.4094, 0.7621, 0.9675], ["O", 0.7808, 0.0825, 0.5682], ["O", 0.7353, 0.5751, 0.8762], ["O", 0.5469, 0.2963, 0.57], ["Ti", 0.8236, 0.3211, 0.646], ["Ti", 0.3813, 0.8743, 0.9355], ["Ti", 0.5301, 0.0801, 0.6701], ["O", 0.1393, 0.129, 0.9797], ["Ti", 0.6099, 0.4403, 0.5583], ["O", 0.13, 0.2528, 0.5096], ["Ti", 0.053, 0.6366, 0.5513], ["O", 0.5853, 0.1102, 0.6141], ["O", 0.3136, 0.8277, 0.8872], ["Hf", 0.2852, 0.5187, 0.7366], ["O", 0.9465, 0.9714, 0.7955], ["O", 0.8558, 0.7271, 0.811], ["O", 0.9649, 0.8126, 0.9548], ["O", 0.4829, 0.3114, 0.9497], ["Ti", 0.5281, 0.4503, 0.7393], ["O", 0.5373, 0.6789, 0.6819], ["O", 0.8999, 0.4098, 0.6], ["O", 0.7841, 0.9616, 0.9476], ["O", 0.0811, 0.5024, 0.6654], ["O", 0.3673, 0.819, 0.7174], ["O", 0.8045, 0.7594, 0.7279], ["Ti", 0.614, 0.647, 0.899], ["O", 0.4066, 0.117, 0.7709], ["Ti", 0.3703, 0.0563, 0.5772], ["O", 0.9495, 0.4408, 0.5078], ["O", 0.7283, 0.5386, 0.5673], ["O", 0.5143, 0.4436, 0.6851], ["O", 0.2577, 0.8513, 0.8017], ["O", 0.749, 0.1468, 0.8896], ["O", 0.6394, 0.7127, 0.9472], ["O", 0.6542, 0.3559, 0.8712], ["Ti", 0.1703, 0.7792, 0.6976], ["O", 0.4705, 0.881, 0.7834], ["O", 0.7476, 0.4446, 0.9478], ["Hf", 0.7912, 0.0376, 0.8217], ["O", 0.7115, 0.2837, 0.6134], ["O", 0.9016, 0.1549, 0.8354], ["O", 0.5599, 0.7492, 0.8651], ["Hf", 0.4438, 0.583, 0.6422], ["O", 0.7425, 0.2994, 0.6992], ["O", 0.6728, 0.5204, 0.746], ["O", 0.3475, 0.3688, 0.6335], ["O", 0.1848, 0.9238, 0.7165], ["O", 0.0849, 0.1837, 0.8745], ["O", 0.3777, 0.3889, 0.757], ["Ti", 0.8513, 0.4558, 0.548], ["Hf", 0.7573, 0.9363, 0.7254], ["O", 0.2393, 0.7815, 0.6486], ["O", 0.6619, 0.9664, 0.8592], ["Hf", 0.3327, 0.967, 0.7557], ["O", 0.0857, 0.7891, 0.842], ["O", 0.1323, 0.635, 0.9791], ["O", 0.3339, 0.4937, 0.962], ["O", 0.9218, 0.2207, 0.6555], ["Hf", 0.3782, 0.8783, 0.6572], ["Ti", 0.0371, 0.5068, 0.777], ["O", 0.4294, 0.7397, 0.6202], ["O", 0.081, 0.5291, 0.5886], ["O", 0.5328, 0.9215, 0.6426], ["Ti", 0.7759, 0.6709, 0.7676], ["O", 0.6735, 0.7207, 0.6146], ["Ti", 0.4231, 0.2387, 0.9015], ["Hf", 0.4978, 0.3156, 0.6312], ["Ti", 0.6611, 0.1748, 0.5747], ["O", 0.5389, 0.5025, 0.5189], ["O", 0.2992, 0.1834, 0.9132], ["O", 0.2498, 0.1052, 0.5527], ["O", 0.9742, 0.9685, 0.6268], ["O", 0.5379, 0.1427, 0.8996], ["O", 0.0379, 0.7621, 0.6806], ["O", 0.3045, 0.7534, 0.524], ["O", 0.4664, 0.0345, 0.5375], ["Hf", 0.2058, 0.469, 0.626], ["O", 0.1661, 0.3116, 0.6053], ["O", 0.3246, 0.9234, 0.5986], ["O", 0.3984, 0.018, 0.6937], ["Ti", 0.7643, 0.4382, 0.8931], ["Hf", 0.2844, 0.7481, 0.5834], ["O", 0.6108, 0.8473, 0.715], ["O", 0.6359, 0.1583, 0.5098], ["O", 0.7801, 0.32, 0.7788], ["Ti", 0.6279, 0.2178, 0.8592], ["Ti", 0.9513, 0.8341, 0.8212], ["O", 0.9611, 0.3548, 0.7414], ["O", 0.5585, 0.3083, 0.7631], ["O", 0.6384, 0.1118, 0.9764], ["Ti", 0.7779, 0.7006, 0.5745], ["O", 0.6609, 0.1515, 0.81], ["O", 0.2758, 0.9764, 0.9534], ["Ti", 0.0868, 0.2741, 0.7308], ["O", 0.7212, 0.7492, 0.5284], ["Hf", 0.908, 0.8264, 0.6512], ["O", 0.9751, 0.0649, 0.93], ["Hf", 0.8061, 0.4325, 0.7317], ["Ti", 0.1126, 0.1564, 0.5488], ["Ti", 0.0194, 0.1066, 0.6445], ["O", 0.1651, 0.1059, 0.6395], ["O", 0.0456, 0.8132, 0.7653], ["O", 0.6279, 0.7158, 0.7833], ["O", 0.213, 0.6739, 0.7382], ["O", 0.1109, 0.621, 0.4972], ["Ti", 0.6217, 0.805, 0.6563], ["O", 0.3474, 0.3786, 0.497], ["Ti", 0.4137, 0.2553, 0.7885], ["Hf", 0.5965, 0.8502, 0.8206], ["O", 0.8731, 0.3461, 0.8701], ["Hf", 0.0444, 0.9893, 0.7439], ["O", 0.5343, 0.4791, 0.6082], ["O", 0.9634, 0.2775, 0.9498], ["O", 0.9969, 0.1422, 0.5877], ["Hf", 0.9215, 0.2019, 0.8993], ["O", 0.8, 0.0888, 0.7577], ["O", 0.0695, 0.224, 0.7859], ["O", 0.1881, 0.0497, 0.7781], ["Hf", 0.6465, 0.0203, 0.9191], ["O", 0.5249, 0.222, 0.6824], ["O", 0.306, 0.5392, 0.6768], ["O", 0.7544, 0.881, 0.6621], ["O", 0.7276, 0.9094, 0.7874], ["O", 0.0998, 0.9274, 0.9014], ["Hf", 0.9231, 0.2963, 0.807], ["O", 0.8926, 0.5584, 0.7585], ["O", 0.8787, 0.9119, 0.5045], ["O", 0.6446, 0.0625, 0.7072], ["Ti", 0.2478, 0.233, 0.6406], ["Ti", 0.1742, 0.152, 0.8229], ["O", 0.8547, 0.4617, 0.6723], ["O", 0.0058, 0.4306, 0.8202], ["Ti", 0.4722, 0.4711, 0.9541], ["O", 0.234, 0.0362, 0.8582], ["O", 0.3849, 0.164, 0.6207], ["Ti", 0.9331, 0.9217, 0.922], ["Ti", 0.1561, 0.743, 0.7894], ["O", 0.8828, 0.9079, 0.8664], ["O", 0.2746, 0.2502, 0.8147], ["Ti", 0.2035, 0.8871, 0.8603], ["Hf", 0.9081, 0.9889, 0.5654], ["O", 0.1989, 0.2827, 0.6916], ["Ti", 0.9597, 0.5279, 0.6356], ["O", 0.9055, 0.6208, 0.5486]]}, "structure_after_r2scan": {"lattice_angstrom": [[12.272, 0.0, 0.0], [0.0, 12.272, 0.0], [0.0, 0.0, 32.228]], "sites_fractional": [["Ga", 0.9669, 0.9767, 0.4677], ["Ga", 0.2531, 0.2889, 0.4708], ["Ga", 0.014, 0.5154, 0.4672], ["Ga", 0.2263, 0.7117, 0.4796], ["Ga", 0.5275, 0.0585, 0.4847], ["Ga", 0.718, 0.2567, 0.4805], ["Ga", 0.454, 0.4627, 0.4744], ["Ga", 0.7683, 0.7947, 0.4795], ["Sb", 0.1237, 0.386, 0.4195], ["Sb", 0.3713, 0.1337, 0.4331], ["Sb", 0.1235, 0.8652, 0.4317], ["Sb", 0.372, 0.6239, 0.4298], ["Sb", 0.6121, 0.3775, 0.427], ["Sb", 0.866, 0.1402, 0.4317], ["Sb", 0.6189, 0.8959, 0.4352], ["Sb", 0.8675, 0.6399, 0.4308], ["Ga", 0.9968, 0.2488, 0.38], ["Ga", 0.2514, 0.9988, 0.3839], ["Ga", 0.9993, 0.749, 0.3805], ["Ga", 0.2566, 0.508, 0.3775], ["Ga", 0.4957, 0.2452, 0.3803], ["Ga", 0.7488, 0.0049, 0.3826], ["Ga", 0.5022, 0.7557, 0.3841], ["Ga", 0.7493, 0.5029, 0.3824], ["Sb", 0.125, 0.125, 0.3332], ["Sb", 0.375, 0.375, 0.3332], ["Sb", 0.125, 0.625, 0.3332], ["Sb", 0.375, 0.875, 0.3332], ["Sb", 0.625, 0.125, 0.3332], ["Sb", 0.875, 0.375, 0.3332], ["Sb", 0.625, 0.625, 0.3332], ["Sb", 0.875, 0.875, 0.3332], ["Ga", 0.0, 0.0, 0.2856], ["Ga", 0.25, 0.25, 0.2856], ["Ga", 0.0, 0.5, 0.2856], ["Ga", 0.25, 0.75, 0.2856], ["Ga", 0.5, 0.0, 0.2856], ["Ga", 0.75, 0.25, 0.2856], ["Ga", 0.5, 0.5, 0.2856], ["Ga", 0.75, 0.75, 0.2856], ["Sb", 0.125, 0.375, 0.238], ["Sb", 0.375, 0.125, 0.238], ["Sb", 0.125, 0.875, 0.238], ["Sb", 0.375, 0.625, 0.238], ["Sb", 0.625, 0.375, 0.238], ["Sb", 0.875, 0.125, 0.238], ["Sb", 0.625, 0.875, 0.238], ["Sb", 0.875, 0.625, 0.238], ["Ga", 0.0, 0.25, 0.1904], ["Ga", 0.25, 0.0, 0.1904], ["Ga", 0.0, 0.75, 0.1904], ["Ga", 0.25, 0.5, 0.1904], ["Ga", 0.5, 0.25, 0.1904], ["Ga", 0.75, 0.0, 0.1904], ["Ga", 0.5, 0.75, 0.1904], ["Ga", 0.75, 0.5, 0.1904], ["Sb", 0.125, 0.125, 0.1428], ["Sb", 0.375, 0.375, 0.1428], ["Sb", 0.125, 0.625, 0.1428], ["Sb", 0.375, 0.875, 0.1428], ["Sb", 0.625, 0.125, 0.1428], ["Sb", 0.875, 0.375, 0.1428], ["Sb", 0.625, 0.625, 0.1428], ["Sb", 0.875, 0.875, 0.1428], ["Ga", 0.0033, 0.9943, 0.0953], ["Ga", 0.2527, 0.2536, 0.0932], ["Ga", 0.9985, 0.4956, 0.0913], ["Ga", 0.2532, 0.7504, 0.0964], ["Ga", 0.5047, 0.9924, 0.0934], ["Ga", 0.7621, 0.2391, 0.0961], ["Ga", 0.5007, 0.4934, 0.0955], ["Ga", 0.7551, 0.7463, 0.0932], ["Sb", 0.1359, 0.3806, 0.0428], ["Sb", 0.387, 0.1271, 0.0456], ["Sb", 0.1257, 0.8687, 0.0475], ["Sb", 0.3859, 0.6322, 0.0521], ["Sb", 0.6303, 0.3561, 0.0505], ["Sb", 0.8914, 0.1248, 0.0457], ["Sb", 0.6283, 0.8644, 0.0438], ["Sb", 0.8717, 0.6206, 0.0406], ["Ga", 0.0376, 0.2294, 0.9971], ["Ga", 0.2349, 0.0203, 0.0066], ["Ga", 0.0308, 0.7232, 0.9961], ["Ga", 0.2393, 0.5472, 0.0019], ["Ga", 0.5434, 0.2151, 0.9966], ["Ga", 0.7477, 0.0111, 0.0035], ["Ga", 0.5358, 0.7076, 0.9939], ["Ga", 0.7188, 0.4971, 1.0], ["O", 0.919, 0.9373, 0.7046], ["O", 0.1623, 0.5773, 0.7908], ["O", 0.0181, 0.0257, 0.52], ["O", 0.3034, 0.575, 0.6052], ["Hf", 0.6888, 0.1969, 0.7474], ["Hf", 0.5061, 0.7407, 0.7412], ["O", 0.5637, 0.54, 0.9906], ["O", 0.5154, 0.5341, 0.9067], ["Hf", 0.1592, 0.0684, 0.918], ["O", 0.7414, 0.3467, 0.529], ["O", 0.8897, 0.6593, 0.6328], ["O", 0.4424, 0.5871, 0.7556], ["O", 0.5155, 0.9323, 0.9292], ["O", 0.1588, 0.4149, 0.7409], ["O", 0.4766, 0.2621, 0.8449], ["O", 0.8588, 0.8274, 0.5846], ["O", 0.0395, 0.1337, 0.7102], ["O", 0.121, 0.727, 0.5762], ["O", 0.4099, 0.7587, 0.9672], ["O", 0.777, 0.0794, 0.5679], ["O", 0.7423, 0.5717, 0.8786], ["O", 0.5424, 0.2899, 0.5632], ["Ti", 0.8145, 0.3147, 0.6449], ["Ti", 0.3842, 0.869, 0.9347], ["Ti", 0.5337, 0.075, 0.67], ["O", 0.1431, 0.1238, 0.9789], ["Ti", 0.606, 0.435, 0.5591], ["O", 0.1391, 0.2445, 0.5058], ["Ti", 0.0576, 0.6133, 0.5534], ["O", 0.5725, 0.1132, 0.6114], ["O", 0.3178, 0.8194, 0.8863], ["Hf", 0.2834, 0.5231, 0.7463], ["O", 0.9524, 0.9637, 0.7948], ["O", 0.8602, 0.7202, 0.8115], ["O", 0.966, 0.8048, 0.9538], ["O", 0.4842, 0.3055, 0.9487], ["Ti", 0.5288, 0.4515, 0.7446], ["O", 0.5432, 0.6716, 0.6849], ["O", 0.8946, 0.402, 0.6013], ["O", 0.788, 0.9563, 0.9479], ["O", 0.0702, 0.5271, 0.6713], ["O", 0.3759, 0.8248, 0.7172], ["O", 0.8023, 0.754, 0.7299], ["Ti", 0.6187, 0.6428, 0.9006], ["O", 0.4103, 0.1114, 0.7716], ["Ti", 0.362, 0.0475, 0.5731], ["O", 0.9559, 0.4368, 0.5109], ["O", 0.7272, 0.5293, 0.5688], ["O", 0.5104, 0.4515, 0.6918], ["O", 0.2588, 0.8451, 0.7999], ["O", 0.7549, 0.1453, 0.892], ["O", 0.6379, 0.7055, 0.9495], ["O", 0.6626, 0.3535, 0.8724], ["Ti", 0.1643, 0.7832, 0.6957], ["O", 0.4719, 0.8802, 0.7854], ["O", 0.7561, 0.4385, 0.9489], ["Hf", 0.7994, 0.0299, 0.8215], ["O", 0.7008, 0.2816, 0.6116], ["O", 0.905, 0.1513, 0.8352], ["O", 0.5688, 0.7474, 0.8667], ["Hf", 0.4429, 0.5694, 0.6476], ["O", 0.7421, 0.2947, 0.7003], ["O", 0.6797, 0.5156, 0.7498], ["O", 0.3365, 0.3584, 0.637], ["O", 0.1833, 0.9256, 0.7148], ["O", 0.09, 0.1752, 0.8749], ["O", 0.3814, 0.3939, 0.7656], ["Ti", 0.8508, 0.4457, 0.549], ["Hf", 0.7575, 0.9311, 0.7248], ["O", 0.2377, 0.7862, 0.6477], ["O", 0.6695, 0.9632, 0.8598], ["Hf", 0.336, 0.9662, 0.7556], ["O", 0.0911, 0.7697, 0.8404], ["O", 0.1344, 0.6302, 0.979], ["O", 0.3385, 0.4903, 0.9629], ["O", 0.9036, 0.205, 0.651], ["Hf", 0.379, 0.8777, 0.6566], ["Ti", 0.0411, 0.4912, 0.7699], ["O", 0.4305, 0.7314, 0.6261], ["O", 0.0822, 0.5098, 0.5938], ["O", 0.5358, 0.9187, 0.6431], ["Ti", 0.7762, 0.6634, 0.7686], ["O", 0.6696, 0.7146, 0.6136], ["Ti", 0.4268, 0.2314, 0.9005], ["Hf", 0.482, 0.2932, 0.6228], ["Ti", 0.6557, 0.1712, 0.5715], ["O", 0.5375, 0.5014, 0.5203], ["O", 0.3044, 0.1723, 0.9118], ["O", 0.2401, 0.0717, 0.5446], ["O", 0.9665, 0.9738, 0.6211], ["O", 0.5439, 0.1378, 0.8991], ["O", 0.0328, 0.7651, 0.6779], ["O", 0.3027, 0.7404, 0.5265], ["O", 0.4649, 0.0316, 0.5356], ["Hf", 0.1999, 0.4698, 0.6377], ["O", 0.1357, 0.314, 0.6412], ["O", 0.3322, 0.9134, 0.5965], ["O", 0.3997, 0.0209, 0.6915], ["Ti", 0.7741, 0.4355, 0.8944], ["Hf", 0.287, 0.7358, 0.586], ["O", 0.6115, 0.8459, 0.7152], ["O", 0.636, 0.1504, 0.5084], ["O", 0.7867, 0.3149, 0.78], ["Ti", 0.6376, 0.215, 0.8608], ["Ti", 0.9581, 0.8247, 0.8201], ["O", 0.9682, 0.3543, 0.7437], ["O", 0.5586, 0.2996, 0.7627], ["O", 0.6401, 0.1069, 0.9766], ["Ti", 0.775, 0.6879, 0.5743], ["O", 0.6694, 0.1473, 0.8115], ["O", 0.2782, 0.9694, 0.9534], ["Ti", 0.1003, 0.2601, 0.7328], ["O", 0.7196, 0.7321, 0.5274], ["Hf", 0.9067, 0.8293, 0.6481], ["O", 0.9801, 0.0563, 0.9293], ["Hf", 0.8103, 0.4266, 0.7322], ["Ti", 0.1098, 0.1361, 0.5387], ["Ti", 0.0202, 0.1119, 0.6371], ["O", 0.1663, 0.0977, 0.6414], ["O", 0.0498, 0.8053, 0.7641], ["O", 0.6305, 0.7144, 0.7844], ["O", 0.2219, 0.6862, 0.7343], ["O", 0.1131, 0.6096, 0.4985], ["Ti", 0.6182, 0.7953, 0.6562], ["O", 0.3496, 0.3768, 0.4957], ["Ti", 0.4174, 0.2515, 0.7896], ["Hf", 0.5996, 0.8486, 0.8216], ["O", 0.8846, 0.3438, 0.8703], ["Hf", 0.0431, 0.9889, 0.7418], ["O", 0.5249, 0.4619, 0.6097], ["O", 0.9674, 0.2714, 0.95], ["O", 0.0174, 0.1563, 0.5831], ["Hf", 0.9269, 0.1954, 0.9001], ["O", 0.8052, 0.0815, 0.7577], ["O", 0.0736, 0.2185, 0.7873], ["O", 0.1886, 0.0441, 0.7778], ["Hf", 0.6497, 0.0158, 0.9198], ["O", 0.5122, 0.2178, 0.6768], ["O", 0.3051, 0.5342, 0.684], ["O", 0.7533, 0.8716, 0.662], ["O", 0.7293, 0.9061, 0.7871], ["O", 0.1033, 0.9157, 0.9004], ["Hf", 0.9298, 0.2952, 0.8086], ["O", 0.8994, 0.5538, 0.7572], ["O", 0.8632, 0.9019, 0.5014], ["O", 0.6457, 0.0641, 0.708], ["Ti", 0.2467, 0.2238, 0.6528], ["Ti", 0.1785, 0.1427, 0.8239], ["O", 0.8522, 0.4546, 0.6725], ["O", 0.018, 0.4319, 0.8174], ["Ti", 0.4754, 0.4652, 0.9535], ["O", 0.2365, 0.0245, 0.8574], ["O", 0.3658, 0.1646, 0.6122], ["Ti", 0.932, 0.9142, 0.9217], ["Ti", 0.1626, 0.7355, 0.7869], ["O", 0.8883, 0.9014, 0.8652], ["O", 0.2792, 0.241, 0.8172], ["Ti", 0.2056, 0.8754, 0.86], ["Hf", 0.894, 0.9755, 0.5607], ["O", 0.2352, 0.2302, 0.7091], ["Ti", 0.9541, 0.5282, 0.6375], ["O", 0.9087, 0.6096, 0.5525]]}, "definitions": "The barrier for holes is the channel's valence edge less the insulator's, and that for electrons is the insulator's conduction edge less the channel's. By our own rule, the glass's valence edge passes over one filled level for every 20 anions, which in oxides usually puts it 0.2 to 0.7 eV under the highest, and with nitrogen can put it further. Its conduction edge passes over up to as many empty levels that are spread over fewer than ten atoms.", "run_times": ["r²SCAN and HSE06 on the channel's crystal in our DFT code (8 atoms): 64 s on 16 vCPUs (AMD EPYC).", "melt, quench and vibrations of the glass with PET-MAD, 6 runs (105 atoms): 894 to 1,101 s each on 4 vCPUs (Intel Xeon).", "r²SCAN relaxation of the glass in our DFT code, 6 runs (105 atoms): 194 to 494 s each on 16 vCPUs (AMD EPYC).", "levels of the glass in our DFT code, once with HSE06 and twice with dielectric-dependent PBE0, 6 runs (105 atoms): 345 to 821 s each on 16 vCPUs (AMD EPYC, Intel Xeon).", "melt and quench of the insulator on the channel with PET-MAD, 10 runs (250 atoms): 486 to 1,178 s each on 16 vCPUs (AMD EPYC, Intel Xeon).", "r²SCAN relaxation of the stack in our DFT code, 10 runs (250 atoms): 453 to 1,025 s each on 16 vCPUs (AMD EPYC, Intel Xeon)."]}